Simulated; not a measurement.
{"formula": "PdBiSb", "space_group": "F-43m", "property": "band gap", "method": {"name": "HSE06, without phonons or spin–orbit coupling, but for the values that name the coupling", "program": "dft", "known_error": "In our tests HSE06 closed several narrow gaps, of up to 0.3 eV, and an optical one of 0.75 eV. A zero can also be false where the real crystal has a lower symmetry."}, "caution": "The crystal's structure or ground state is in some doubt; see the notes after the results.", "structure": {"cell": {"a": 6.668}, "sites": [["Pd", "4a", 0, 0, 0], ["Bi", "4c", 0.25, 0.25, 0.25], ["Sb", "4d", 0.75, 0.75, 0.75]], "relaxed_in": "r²SCAN+rVV10", "starting_structure": "a calculated one from the Alexandria database"}, "values": {"band_gap_eV": 0.0, "band_gap_with_spin_orbit_eV": 0.0}, "ground_state": {"method": "r²SCAN+rVV10", "program": "dft", "energy_above_hull_meV_per_atom": 57, "band_gap_eV": 0.0, "band_gap_with_spin_orbit_eV": 0.0, "magnetic_order": "none"}, "notes_on_the_results": {"notes": ["When HSE06 is made self-consistent with spin–orbit coupling, there is still no gap.", "The remaining notes are on the crystal's structure and ground state.", "Another structure of this formula, one built by analogy with a form of PtBiSb, in space group P2_13, lies 39 meV per atom below the crystal."]}, "run_times": {"this_property": ["HSE06 single point with band energies (3 atoms, 6×6×6 k-mesh, bands at 7 k-points): 10 s on 16 vCPUs (AMD EPYC).", "r²SCAN+SOC single point with band energies (3 atoms, 7×7×7 k-mesh, with a search for the band edges over many further k-points): 9 s on 4 vCPUs (AMD EPYC).", "HSE06+SOC single point with band energies (3 atoms, 6×6×6 k-mesh, bands at 2 k-points): 78 s on 16 vCPUs (AMD EPYC).", "r²SCAN single point, 2 runs (3 atoms): 4 s (5×5×5 k-mesh) and 9 s (14×14×14 k-mesh) on 4 vCPUs (AMD EPYC).", "r²SCAN single point with band energies (3 atoms, 9×9×9 k-mesh, bands at 108 k-points): 9 s on 4 vCPUs (AMD EPYC).", "Together these used 26 vCPU-minutes."]}}